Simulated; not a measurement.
{"series": "C on Ti's site in different crystals", "what_changes": "the host, in order of its band gap", "about": "These values are gathered from the members' own records, and the series may have further members that aren't given here. A pair of members is compared in the methods that have both. The methods disagree on it if two put it in opposite orders, each by more than any stated margin, and it's otherwise too close to tell if one is within that margin. Signs are counted likewise. A percentage is null where the mean size is within the margin. Agreement between methods doesn't show that they're right.", "quantities": [{"quantity": "the donor level, at which it stops being positive, in eV below the conduction-band bottom", "methods_and_checks": ["Each member is one guest atom in a supercell at one k-point, corrected for the cell's size, and usually by a larger cell in r²SCAN, which in narrow gaps has four. With VASP its structures were searched for in PBEsol and relaxed in r²SCAN, with rVV10 where that is named. The hybrids HSE06 and DD-RSH-CAM, in our DFT code, start mainly from those and from each other's, and r²SCAN's levels are set against HSE06's band edges, so the three aren't independent. Spin–orbit coupling is left out. Where an element has several sites, members may be on different ones. A value that isn't settled is left out, and the members' own records have further doubts. On 104 measured levels r²SCAN was 14% of the gap off on average, which passed our mark. It missed on 3d metals on a site and in Ge. On 105 measured levels HSE06 was 13% of the gap off on average, which passed our mark. It missed on 3d metals on a site, on interstitials and in Ge. On 98 measured levels DD-RSH-CAM was 16% of the gap off on average, which passed our mark. It missed on 3d metals on a site, on interstitials, in Ge, on single acceptors, on interstitial hydrogen and on 3d metals. The tests of the method as it's run here weren't blind: the calculation, and our rules for which values count, were refined after results on those cases had been seen, though nothing was fitted to them. In earlier blind tests against measurement, all three passed our mark on hydrogen and missed it on single donors, and r²SCAN passed it on 3d metals and missed it on single acceptors. A level in the gap is never negative, so the tally of signs says nothing here."], "members": [{"member": "PbTiO3 (P4mm)", "note": "It is (+2/0) in each method.", "r²SCAN": 2.95, "HSE06": 3.0, "DD-RSH-CAM": 3.46}, {"member": "TiO2 (P4_2/mnm)", "note": "It is (+4/0) in each method.", "r²SCAN": 2.7, "HSE06": 2.53, "DD-RSH-CAM": 2.86}, {"member": "SrTiO3 (Pm-3m)", "note": "It is (+4/0) in each method. The host is probably unstable at 0 K.", "r²SCAN": 2.38, "HSE06": 2.3, "DD-RSH-CAM": 2.72}, {"member": "BaTiO3 (R3m)", "note": "It is (+4/0) in r²SCAN. It is (+3/0) in HSE06 and DD-RSH-CAM.", "r²SCAN": 3.16, "HSE06": 3.24, "DD-RSH-CAM": 3.66}], "agreement": {"margin": 0.05, "all methods": {"on_each_member's_sign": {"agree": 4, "disagree": 0}, "on_each_pair's_order": {"agree": 6, "disagree": 0}}, "HSE06 against r²SCAN": {"on_each_member's_sign": {"agree": 4, "disagree": 0}, "on_each_pair's_order": {"agree": 6, "disagree": 0}, "mean_difference": -0.03, "mean_absolute_difference_as_percent_of_the_mean_size": 3.4, "mean_absolute_difference_in_changes_between_members_as_percent_of_their_mean_size": 34.0}, "DD-RSH-CAM against r²SCAN": {"on_each_member's_sign": {"agree": 4, "disagree": 0}, "on_each_pair's_order": {"agree": 6, "disagree": 0}, "mean_difference": 0.377, "mean_absolute_difference_as_percent_of_the_mean_size": 13.5, "mean_absolute_difference_in_changes_between_members_as_percent_of_their_mean_size": 46.7}}}, {"quantity": "formation energy from the elements at 0 K, with the Fermi level in mid-gap, in eV", "methods_and_checks": ["The guest comes from its element at 0 K, and any atom that it replaces returns to its own, so no compound limits their chemical potentials. The Fermi level is in the middle of HSE06's gap, and each method has its own lowest charge there. The elements have r²SCAN's structures and magnetic orders in each method, but for weak moments and moves worth under 0.05 eV, and any change that r²SCAN found in a larger supercell is added in each. Unless it's noted otherwise, the r²SCAN and rev-vdW-DF2 values are VASP's, shifted by our DFT code's difference from it on single points in r²SCAN. The HSE06 value comes from the same code and supercells as its levels, with no dispersion forces. The rev-vdW-DF2 value comes from single points in VASP on r²SCAN's structures and spins, at each charge within 0.5 eV of the lowest in r²SCAN. HSE06's and rev-vdW-DF2's formation energies haven't been checked against measurements."], "members": [{"member": "PbTiO3 (P4mm)", "note": "HSE06's value rests on elemental Ti, and a hybrid is poorly suited to a metal with partly filled d bands.", "r²SCAN": 6.96, "HSE06": 6.62, "rev-vdW-DF2": 6.6}, {"member": "TiO2 (P4_2/mnm)", "note": "HSE06's value rests on elemental Ti, and a hybrid is poorly suited to a metal with partly filled d bands. The shift of VASP's values is 0.24 eV downwards.", "r²SCAN": 7.19, "HSE06": 6.84, "rev-vdW-DF2": 6.61}, {"member": "BaTiO3 (P4mm)", "note": "HSE06's value rests on elemental Ti, and a hybrid is poorly suited to a metal with partly filled d bands. The host is probably unstable at 0 K.", "r²SCAN": 6.96, "HSE06": 6.46, "rev-vdW-DF2": 6.67}, {"member": "SrTiO3 (Pm-3m)", "note": "HSE06's value rests on elemental Ti, and a hybrid is poorly suited to a metal with partly filled d bands. The host is probably unstable at 0 K.", "r²SCAN": 7.63, "HSE06": 7.18, "rev-vdW-DF2": 7.18}, {"member": "TiO2 (I4_1/amd)", "r²SCAN": 7.84, "rev-vdW-DF2": 7.21}, {"member": "BaTiO3 (R3m)", "note": "HSE06's value rests on elemental Ti, and a hybrid is poorly suited to a metal with partly filled d bands.", "r²SCAN": 7.04, "HSE06": 6.6, "rev-vdW-DF2": 6.74}], "agreement": {"margin": 0.1, "all methods": {"on_each_member's_sign": {"agree": 6, "disagree": 0}, "on_each_pair's_order": {"agree": 8, "disagree": 1, "too_close_to_tell": 6}}, "rev-vdW-DF2 against r²SCAN": {"on_each_member's_sign": {"agree": 6, "disagree": 0}, "on_each_pair's_order": {"agree": 8, "disagree": 1, "too_close_to_tell": 6}, "mean_difference": -0.435, "mean_absolute_difference_as_percent_of_the_mean_size": 6.0, "mean_absolute_difference_in_changes_between_members_as_percent_of_their_mean_size": 40.1}, "HSE06 against r²SCAN": {"on_each_member's_sign": {"agree": 5, "disagree": 0}, "on_each_pair's_order": {"agree": 7, "disagree": 0, "too_close_to_tell": 3}, "mean_difference": -0.416, "mean_absolute_difference_as_percent_of_the_mean_size": 5.8, "mean_absolute_difference_in_changes_between_members_as_percent_of_their_mean_size": 26.8}}}]}